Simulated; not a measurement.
{"formula": "La2Ni", "space_group": "C2/m", "property": "magnetic moments under pressure", "method": {"name": "r²SCAN, from cells of slightly less and more volume with the shape and atoms relaxed, at 0 K", "program": "dft", "known_error": "In our tests of r²SCAN on three strongly magnetic metals, the net moment's fall with pressure was within 12% of the measured one in two of them, but three times too small in YFe₂, and in 29 crystals whose d ln m/d ln V was 1 or more, another meta-GGA found no magnetic order in half, and typically differed by a factor of two in the rest."}, "caution": "Some of these results are doubtful; see the notes after them.", "values": {"log_moment_slope_with_log_volume": null, "hydrostatic_bulk_modulus_GPa": 31.5}, "structure": {"cell": {"a": 12.914, "b": 3.843, "c": 8.581, "beta": 127.3}, "sites": [["La", "4i", 0.0855, 0, 0.3958], ["La", "4i", 0.3289, 0, 0.922], ["Ni", "4i", 0.3756, 0, 0.3135]], "relaxed_in": "r²SCAN", "starting_structure": "a calculated one from the Alexandria database"}, "ground_state": {"method": "r²SCAN", "program": "dft", "energy_above_hull_meV_per_atom": 17, "magnetic_order": "ferromagnetic", "kind_of_order_is_decided_in_this_method": false}, "notes_on_the_results": {"notes": ["With 2% less and more volume (steps of 0.02 in ln V), and the shape and atoms relaxed, in the same magnetic order, the pressure changes by +0.65 and −0.61 GPa, which is a bulk modulus of 31.5 GPa. Each 1% of volume changes a by 0.55%, b by 0.12% and c by 0.40%, and the angles too.", "The integral of the spin density's size, which is 0.25 μB per atom, changes by −1.65% when squeezed and by −0.66% when stretched. Those make no single slope, as where the spin state changes. The squeezed side alone gives a d ln m/d ln V of 0.82 and the stretched side −0.33, and neither counts as a result.", "The remaining notes are on the crystal's structure and ground state.", "The magnetic order is undecided, since a rougher run with opposed spins, which are slight within the atomic spheres, ended near or below parallel spins and wasn't followed up. DFT often gives a metal weak moments that the real one lacks, so this one's may not be real."]}, "run_times": {"this_property": ["r²SCAN relaxation in a fixed cell, 9 runs (6 atoms, 540 k-points, spin-polarised): from 33 s (2 steps) to 1.8 min (5 steps) on 16 vCPUs (AMD EPYC), summing to 9.4 min."]}}